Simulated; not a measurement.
{"formula": "Nb2W", "space_group": "I4/mmm", "property": "relaxed structure and formation energy", "method": {"name": "r²SCAN", "program": "our DFT code", "known_error": "On alloys and other crystals with few anions or none in our tests, it missed measured formation enthalpies by 0.05 eV per atom and volumes by 1.5% on average."}, "notes": ["A learned potential took the relaxation's first steps, and DFT finished it. No distortion of lower symmetry was looked for, except any that an order of spins or orbitals brings, so the crystal may be unstable against one.", "The values with spin–orbit coupling rest on a further run, with no atom moved. All the others leave it out. In our tests on six compounds, our DFT code and VASP differed by 0.01 eV per atom on average in the coupling's effect on the formation energy.", "The hull is built from a list of measured and predicted phases of these elements, in the same method. Most of those were relaxed by a learned potential and then loosely by DFT, which in a few left the potential's cell as it was.", "In our tests the cohesive energies of 22 transition metals missed by 0.4 eV per atom on average, and a compound carries its elements' errors in proportion.", "The states at the Fermi level are averaged over about 0.1 eV.", "The formation energy is relative to bcc Nb and bcc W.", "Our list of phases has no other structure of this formula, so none was compared."], "values": {"formation_energy_eV_per_atom": -0.025, "energy_above_hull_meV_per_atom": 14, "cohesive_energy_eV_per_atom": 6.97, "band_gap_eV": 0.0, "states_at_fermi_level_per_eV_per_atom": 0.99, "unenhanced_sommerfeld_coefficient_mJ_per_K2_per_mol_of_atoms": 2.33, "density_g_per_cm3": 11.89, "volume_Å3_per_atom": 17.21, "magnetic_order": "none", "formation_energy_with_spin_orbit_eV_per_atom": -0.014, "band_gap_with_spin_orbit_eV": 0.0, "states_at_fermi_level_with_spin_orbit_per_eV_per_atom": 0.96, "dimensions_of_bonding": 3, "is_polar": false, "nearest_neighbours_Å": {"Nb–W": 2.79}, "neighbours": {"Nb": "5 W (4 at 2.79 and 1 at 3.33 Å) and 9 Nb (4 at 2.87, 1 at 3.19 and 4 at 3.24 Å)", "W": "10 Nb (8 at 2.79 and 2 at 3.33 Å) and 4 W at 3.24 Å"}, "lowest_mixture_of_other_formulas": [{"formula": "NbW", "space_group": "Fd-3m", "share_of_atoms": 0.667, "formation_energy_eV_per_atom": -0.058, "structure_is_from": "OQMD"}, {"formula": "Nb", "share_of_atoms": 0.333}], "energy_above_that_mixture_meV_per_atom": 14}, "structure": {"cell": {"a": 3.238, "c": 9.846}, "sites": [["Nb", "4e", 0, 0, 0.3382], ["W", "2a", 0, 0, 0]], "relaxed_in": "r²SCAN", "before_relaxation": {"source": "a calculated one from the Alexandria database", "space_group": "I4/mmm", "cell": {"a": 3.253, "c": 9.886}, "sites": [["Nb", "4e", 0, 0, 0.3378], ["W", "2a", 0, 0, 0]]}}, "notes_on_the_results": {"notes": ["The relaxed crystal is itself among the listed phases, one from Alexandria.", "No lower state came from starting with parallel or opposed spins."]}, "run_times": {"relaxation_and_ground_state": ["The learned potential PET-MAD, first guess at the structure, which DFT may not use (3 atoms): 13 s on 4 vCPUs (AMD EPYC).", "Our DFT code, r²SCAN single point, 17 runs: from 3 s (3 atoms, 800 k-points, light settings) to 46 s (6 atoms, 392 k-points, spin-polarised, light settings) on 4 vCPUs (AMD EPYC), summing to 5.7 min.", "Our DFT code, r²SCAN relaxation (3 atoms, 800 k-points, 6 steps): 15 s on 4 vCPUs (AMD EPYC).", "Our DFT code, r²SCAN relaxation (3 atoms, 3,969 k-points, 6 steps): 15 s on 16 vCPUs (AMD EPYC).", "Our DFT code, r²SCAN single point with band energies (3 atoms, 864 k-points, bands at 348 k-points): 8 s on 4 vCPUs (AMD EPYC).", "Our DFT code, r²SCAN single point with density of states (3 atoms, 3,087 k-points): 7 s on 4 vCPUs (AMD EPYC).", "Our DFT code, r²SCAN+SOC single point with density of states (3 atoms, 3,087 k-points): 21 s on 16 vCPUs (AMD EPYC).", "Together these used 35 vCPU-minutes."]}}